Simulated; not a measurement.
{"title": "The residual resistivity of Cu (fcc) with H between the sites, 2.9 for each 100 of all its sites", "composition, at.%": {"Cu": 97.2, "H": 2.8}, "the perfect crystal": "Cu (fcc), Fm-3m (225)", "series": ["The residual resistivity of Cu (fcc) with H between the sites", "The residual resistivity of Cu (fcc) with defects, about 3 for each 100 of all the crystal's sites", "The residual resistivity of conductors with H between the sites, about 3 for each 100 of all the crystal's sites"], "method": "The Kubo–Greenwood formula, summed by our own script on the levels and velocities of plane-wave PAW DFT in VASP 6.6.1, in r²SCAN, PBEsol and LDA, all on structures that PBEsol relaxed at 400 eV on 2×2×2 k-points. Each method has one self-consistent run on each cell, on 8 other inequivalent k-points, at 400 eV, with a Gaussian smearing of 0.1 eV and the PBE PAW datasets H and Cu. The runs have no spin, and no moments were tried. A periodic cell conducts perfectly by itself, so each one's conductivity, as a mean over directions, was summed with an added scattering rate η of 0.1 to 0.5 eV (a Lorentzian's half width), and fitted to 1/(ρ + aη) + cη. The result is the cells' mean ρ, and the extrapolation is our own. The atoms are at rest, so it leaves out phonons, as well as grain boundaries, surfaces, spin–orbit coupling and localisation beyond the cell.", "structures found by": "Three supercells of different shapes each had 208 Cu sites. In each, 6 H atoms were put at random, but at least 2.1 Å apart, on images of one place. That place is the lowest that the learned potential PET-MAD found for a lone one, by relaxing it from 3 holes and points between neighbours. Each cell was shaken and relaxed on PET-MAD, and PBEsol then relaxed its atoms and its cell. The disorder is frozen in, and wasn't annealed. We didn't calculate whether the crystal would hold so much, or would hold it in this form, so a real film may instead have other defects, clusters or a second phase.", "our tests": "We compared about 680 of our results with about 3 defects for each 100 sites, in PBEsol, with the dilute limit by another method and program, which they needn't match exactly. In hosts with ample carriers, about 530 defects with no spin gave a median of 0.99 times that limit, with four fifths between 0.78 and 1.22 times, and all between 0.3 and 2.5. Another 70 weak scatterers, whose limit is under 5 µΩ·cm, gave 0.8 to 2.3 times, and 34 that were run with spin 0.2 to 1.9. In semimetals and other hosts with few carriers, 46 gave 0.1 to 3.3 times. That leaves out the cases that we call unresolved and ten whose guests lay in another place, and no larger amount was compared. The functionals share these errors, so their spread is no bound on them.", "lab check": "This method narrowly passed its lab check on crystals. r²SCAN (or PBEsol, for three with moments) was off by a factor of 1.32 on average, where our limit for passing is 1.35, against the measured residual resistivities of 21 crystals with 2 to 26% of vacancies or solutes. It gave 0.6 to 1.3 times the measured value, but 3.5 times for one nitride whose perfect crystal is unstable. It put in the right order all ten pairs that differ only in amount, and whose measured values differ by over 20%. None had interstitials or exchanged atoms, and none was of NiAl, TiN, Ru, Mo, Rh or Ir.", "results": {"r²SCAN": {"the residual resistivity, in µΩ·cm": 3.9, "the same from each cell alone, µΩ·cm": [4.8, 3.1, 3.8], "the same from η of 0.2 to 0.6 eV, µΩ·cm": 4.2, "the same for the perfect crystal, which should give zero, µΩ·cm": 0.0, "states at the Fermi level, per eV and atom": 0.28, "the perfect crystal's states there": 0.29}, "PBEsol": {"the residual resistivity, in µΩ·cm": 3.5, "the same from each cell alone, µΩ·cm": [4.2, 2.8, 3.4], "the same from η of 0.2 to 0.6 eV, µΩ·cm": 3.7, "the same for the perfect crystal, which should give zero, µΩ·cm": 0.0, "states at the Fermi level, per eV and atom": 0.29, "the perfect crystal's states there": 0.31}, "LDA": {"the residual resistivity, in µΩ·cm": 3.5, "the same from each cell alone, µΩ·cm": [4.2, 2.8, 3.4], "the same from η of 0.2 to 0.6 eV, µΩ·cm": 3.7, "the same for the perfect crystal, which should give zero, µΩ·cm": 0.0, "states at the Fermi level, per eV and atom": 0.29, "the perfect crystal's states there": 0.31}}, "the methods' range, as % of their mean": 11, "the resistivity over the number of defects for each 100 of all the sites, µΩ·cm": {"r²SCAN": 1.4, "PBEsol": 1.2, "LDA": 1.2}, "each element's rough share of the states at the Fermi level within the atoms' spheres, in r²SCAN, %": {"Cu": 100, "H": 0}, "the relaxed cells, in PBEsol": {"density, g/cm³": 9.28, "the perfect crystal's density, g/cm³": 9.37, "swelling over the perfect crystal with as many sites, % by volume (unsure by 0.5 points or more)": 1.0, "a guest's mean number of host atoms within 1.25 times its distance from the second nearest": {"Cu": 6.0}, "the largest principal strain of any cell against the perfect crystal, at equal volumes, % (unsure by up to 2 points)": 1.3, "rms move of the atoms from their sites, Å": 0.02, "shortest and typical distance from an atom of the first element to the nearest of the second, Å": {"H–H": [2.57, 3.8], "H–Cu": [1.79, 1.81], "Cu–Cu": [2.46, 2.5]}}, "the first cell": {"vectors, Å": [[3.56, -8.911, 8.922], [3.562, -7.132, -10.71], [12.494, 5.361, 0.001]], "atoms, Å": [["H", 14.25, 0.03, -5.36], ["H", 3.57, -7.15, -5.35], ["H", 17.83, -7.13, -5.36], ["H", 8.94, -5.34, -8.92], ["H", 1.78, -0.02, -0.02], ["H", 5.35, -7.14, 0.0], ["Cu", 16.04, -3.57, -8.92], ["Cu", 16.04, -5.33, -7.15], ["Cu", 16.01, -7.12, -5.35], ["Cu", 14.26, -10.68, -3.57], ["Cu", 16.04, -8.91, -3.56], ["Cu", 17.83, -7.12, -3.54], ["Cu", 14.27, -12.46, -1.8], ["Cu", 16.05, -10.68, -1.78], ["Cu", 17.83, -8.9, -1.78], ["Cu", 10.74, -5.34, -8.93], ["Cu", 12.48, -3.56, -8.93], ["Cu", 14.26, -1.77, -8.92], ["Cu", 8.92, -8.91, -7.14], ["Cu", 10.71, -7.14, -7.13], ["Cu", 12.48, -5.35, -7.14], ["Cu", 14.25, -3.57, -7.15], ["Cu", 8.92, -10.69, -5.36], ["Cu", 10.7, -8.91, -5.35], ["Cu", 12.48, -7.13, -5.35], ["Cu", 14.26, -5.34, -5.35], ["Cu", 16.05, -3.59, -5.35], ["Cu", 8.91, -12.48, -3.58], ["Cu", 10.7, -10.69, -3.58], ["Cu", 12.48, -8.91, -3.57], ["Cu", 14.26, -7.12, -3.57], ["Cu", 16.04, -5.33, -3.56], ["Cu", 8.92, -14.23, -1.79], ["Cu", 10.69, -12.47, -1.8], ["Cu", 12.48, -10.69, -1.79], ["Cu", 14.26, -8.9, -1.78], ["Cu", 16.04, -7.12, -1.79], ["Cu", 14.26, -10.68, -0.01], ["Cu", 16.04, -8.9, 0.0], ["Cu", 17.83, -7.11, 0.0], ["Cu", 5.35, -7.14, -8.89], ["Cu", 7.11, -5.34, -8.92], ["Cu", 8.92, -3.52, -8.92], ["Cu", 5.35, -8.93, -7.15], ["Cu", 7.13, -7.14, -7.13], ["Cu", 8.92, -5.34, -7.1], ["Cu", 10.71, -3.55, -7.13], ["Cu", 12.48, -1.78, -7.15], ["Cu", 14.26, 0.03, -7.18], ["Cu", 5.34, -10.67, -5.35], ["Cu", 7.13, -8.92, -5.35], ["Cu", 8.91, -7.13, -5.36], ["Cu", 10.7, -5.35, -5.35], ["Cu", 12.48, -3.56, -5.35], ["Cu", 14.23, -1.81, -5.35], ["Cu", 7.14, -10.7, -3.56], ["Cu", 8.92, -8.91, -3.58], ["Cu", 10.7, -7.13, -3.57], ["Cu", 12.47, -5.35, -3.57], ["Cu", 14.25, -3.57, -3.55], ["Cu", 7.13, -12.48, -1.79], ["Cu", 8.92, -10.69, -1.79], ["Cu", 10.7, -8.91, -1.79], ["Cu", 12.48, -7.13, -1.79], ["Cu", 14.25, -5.34, -1.78], ["Cu", 16.04, -3.56, -1.79], ["Cu", 7.12, -14.25, 0.01], ["Cu", 8.92, -12.47, -0.01], ["Cu", 10.7, -10.69, 0.0], ["Cu", 12.48, -8.9, 0.0], ["Cu", 14.26, -7.12, -0.01], ["Cu", 16.04, -5.33, -0.01], ["Cu", 12.49, -10.68, 1.79], ["Cu", 14.26, -8.9, 1.78], ["Cu", 16.03, -7.1, 1.77], ["Cu", 3.56, -7.14, -7.18], ["Cu", 5.36, -5.33, -7.15], ["Cu", 7.14, -3.54, -7.13], ["Cu", 5.38, -7.13, -5.35], ["Cu", 7.14, -5.34, -5.36], ["Cu", 8.92, -3.56, -5.35], ["Cu", 10.7, -1.77, -5.35], ["Cu", 12.45, 0.02, -5.35], ["Cu", 5.35, -8.93, -3.56], ["Cu", 7.14, -7.13, -3.57], ["Cu", 8.92, -5.35, -3.58], ["Cu", 10.7, -3.56, -3.57], ["Cu", 12.47, -1.78, -3.55], ["Cu", 14.26, 0.03, -3.53], ["Cu", 5.35, -10.7, -1.78], ["Cu", 7.15, -8.92, -1.79], ["Cu", 8.92, -7.13, -1.79], ["Cu", 10.7, -5.34, -1.79], ["Cu", 12.47, -3.56, -1.78], ["Cu", 14.26, -1.77, -1.78], ["Cu", 7.14, -10.69, 0.0], ["Cu", 8.92, -8.91, 0.0], ["Cu", 10.7, -7.12, 0.0], ["Cu", 12.47, -5.34, 0.0], ["Cu", 14.26, -3.55, 0.0], ["Cu", 7.14, -12.46, 1.77], ["Cu", 8.92, -10.68, 1.78], ["Cu", 10.7, -8.9, 1.79], ["Cu", 12.48, -7.12, 1.78], ["Cu", 14.25, -5.33, 1.78], ["Cu", 16.04, -3.56, 1.79], ["Cu", 12.48, -8.9, 3.57], ["Cu", 14.26, -7.11, 3.57], ["Cu", 16.04, -5.33, 3.57], ["Cu", 3.6, -5.3, -5.36], ["Cu", 5.36, -3.56, -5.35], ["Cu", 7.14, -1.77, -5.35], ["Cu", 3.56, -7.14, -3.53], ["Cu", 5.36, -5.33, -3.56], ["Cu", 7.15, -3.55, -3.57], ["Cu", 8.93, -1.77, -3.57], ["Cu", 10.7, 0.01, -3.57], ["Cu", 12.47, 1.81, -3.56], ["Cu", 5.36, -7.13, -1.82], ["Cu", 7.15, -5.34, -1.79], ["Cu", 8.92, -3.56, -1.79], ["Cu", 10.7, -1.77, -1.78], ["Cu", 12.48, 0.02, -1.78], ["Cu", 5.35, -8.95, 0.0], ["Cu", 7.17, -7.13, 0.0], ["Cu", 8.92, -5.34, 0.0], ["Cu", 10.7, -3.56, 0.0], ["Cu", 12.48, -1.77, 0.0], ["Cu", 14.27, 0.02, 0.0], ["Cu", 5.34, -10.69, 1.78], ["Cu", 7.15, -8.92, 1.79], ["Cu", 8.92, -7.13, 1.79], ["Cu", 10.7, -5.34, 1.78], ["Cu", 12.48, -3.56, 1.78], ["Cu", 14.27, -1.77, 1.78], ["Cu", 7.14, -10.69, 3.57], ["Cu", 8.92, -8.91, 3.57], ["Cu", 10.7, -7.12, 3.57], ["Cu", 12.48, -5.34, 3.57], ["Cu", 14.26, -3.55, 3.56], ["Cu", 12.48, -7.12, 5.35], ["Cu", 14.25, -5.33, 5.35], ["Cu", 16.05, -3.55, 5.35], ["Cu", 5.34, -12.43, 3.57], ["Cu", 3.58, -3.55, -3.56], ["Cu", 5.36, -1.77, -3.57], ["Cu", 7.14, 0.01, -3.57], ["Cu", 3.56, -5.33, -1.79], ["Cu", 5.36, -3.56, -1.78], ["Cu", 7.15, -1.78, -1.79], ["Cu", 8.92, 0.01, -1.79], ["Cu", 10.69, 1.8, -1.78], ["Cu", 12.47, 3.57, -1.79], ["Cu", 3.53, -7.13, 0.0], ["Cu", 5.35, -5.31, 0.0], ["Cu", 7.14, -3.56, 0.0], ["Cu", 8.92, -1.78, 0.0], ["Cu", 10.7, 0.01, 0.0], ["Cu", 12.48, 1.8, 0.0], ["Cu", 5.35, -7.13, 1.82], ["Cu", 7.15, -5.34, 1.79], ["Cu", 8.92, -3.55, 1.79], ["Cu", 10.7, -1.77, 1.78], ["Cu", 12.48, 0.01, 1.78], ["Cu", 5.35, -8.92, 3.57], ["Cu", 7.14, -7.13, 3.57], ["Cu", 8.92, -5.34, 3.57], ["Cu", 10.7, -3.56, 3.57], ["Cu", 12.47, -1.78, 3.55], ["Cu", 14.27, 0.01, 3.53], ["Cu", 5.34, -10.69, 5.35], ["Cu", 7.14, -8.91, 5.35], ["Cu", 8.92, -7.12, 5.35], ["Cu", 10.7, -5.33, 5.35], ["Cu", 12.48, -3.55, 5.35], ["Cu", 14.27, -1.81, 5.35], ["Cu", 10.7, -7.12, 7.13], ["Cu", 12.48, -5.33, 7.13], ["Cu", 14.27, -3.55, 7.14], ["Cu", 1.77, -3.56, -1.79], ["Cu", 3.58, -1.79, -1.8], ["Cu", 5.36, 0.0, -1.79], ["Cu", 3.57, -3.56, 0.0], ["Cu", 5.36, -1.78, 0.0], ["Cu", 7.15, 0.0, -0.01], ["Cu", 8.92, 1.79, -0.01], ["Cu", 10.7, 3.58, 0.0], ["Cu", 3.56, -5.34, 1.79], ["Cu", 5.36, -3.56, 1.78], ["Cu", 7.14, -1.78, 1.78], ["Cu", 8.92, 0.0, 1.78], ["Cu", 10.69, 1.79, 1.78], ["Cu", 3.57, -7.14, 3.56], ["Cu", 5.35, -5.35, 3.57], ["Cu", 7.14, -3.56, 3.57], ["Cu", 8.92, -1.78, 3.57], ["Cu", 10.7, 0.01, 3.57], ["Cu", 5.35, -7.13, 5.35], ["Cu", 7.14, -5.34, 5.35], ["Cu", 8.92, -3.56, 5.35], ["Cu", 10.7, -1.77, 5.35], ["Cu", 5.35, -8.92, 7.1], ["Cu", 7.14, -7.12, 7.12], ["Cu", 8.92, -5.33, 7.13], ["Cu", 1.78, -1.82, 0.0], ["Cu", 3.6, -0.01, -0.01], ["Cu", 5.36, 1.79, -0.04], ["Cu", 1.78, -3.56, 1.78], ["Cu", 3.58, -1.79, 1.79], ["Cu", 5.36, -0.03, 1.79], ["Cu", 3.58, -3.56, 3.56], ["Cu", 3.6, -5.35, 5.35], ["Cu", 3.56, -7.13, 7.14], ["Cu", 19.58, -10.68, -1.78]]}, "run_times": ["relaxations with the learned potential PET-MAD, and not DFT, 5 runs (59 to 214 atoms): 22 to 42 s each on 4 vCPUs (AMD EPYC).", "PBEsol relaxation, in VASP, 4 runs (208 to 214 atoms): 903 to 2,542 s each on 32 vCPUs (AMD EPYC, Intel Xeon).", "r²SCAN single point with optical matrix elements, in VASP, 6 runs (208 to 214 atoms): 2,275 to 4,808 s each on 32 vCPUs (AMD EPYC, Intel Xeon).", "PBEsol single point with optical matrix elements, in VASP, 6 runs (208 to 214 atoms): 1,960 to 4,136 s each on 32 vCPUs (AMD EPYC, Intel Xeon).", "LDA single point with optical matrix elements, in VASP, 6 runs (208 to 214 atoms): 2,052 to 4,627 s each on 32 vCPUs (AMD EPYC, Intel Xeon)."]}